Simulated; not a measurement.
{"formula": "CsGaHP3O10", "space_group": "C2", "property": "band gap under pressure", "method": {"name": "r²SCAN, from cells of slightly less and more volume with the shape and atoms relaxed, at 0 K", "program": "dft", "known_error": "In our tests of r²SCAN on nine mostly stiff crystals without moments, the gap's dE/d ln V was on average 1.0 eV from the measured one and its dE/dP 7 meV per GPa, though a soft crystal's error per GPa can be many times that."}, "notes": ["The remaining notes are on the crystal's structure and ground state.", "The gap in r²SCAN is typically 20 to 30% too narrow, by our tests."], "caution": "Some of these results are doubtful; see the notes after them.", "values": {"gap_slope_with_pressure_meV_per_GPa": null, "gap_slope_with_log_volume_eV": null, "least_direct_gap_slope_with_log_volume_eV": -8.18, "hydrostatic_bulk_modulus_GPa": 69.9}, "structure": {"cell": {"a": 9.066, "b": 8.756, "c": 6.23, "beta": 111.88}, "sites": [["Cs", "2a", 0, 0, 0], ["Ga", "2b", 0, 0.6645, 0.5], ["H", "2b", 0, 0.2541, 0.5], ["P", "2a", 0, 0.5678, 0], ["P", "4c", 0.1819, 0.3831, 0.3946], ["O", "4c", 0.0517, 0.6603, 0.8383], ["O", "4c", 0.0596, 0.2568, 0.3579], ["O", "4c", 0.1431, 0.4581, 0.1384], ["O", "4c", 0.1494, 0.8297, 0.534], ["O", "4c", 0.1658, 0.5103, 0.5495]], "relaxed_in": "r²SCAN", "starting_structure": "a measured one from the Crystallography Open Database"}, "ground_state": {"method": "r²SCAN", "program": "dft", "energy_above_hull_meV_per_atom": 0, "band_gap_eV": 5.7, "magnetic_order": "none"}, "notes_on_the_results": {"notes": ["With 2% less and more volume (steps of 0.02 in ln V), and the shape and atoms relaxed, the pressure changes by +1.45 and −1.35 GPa, which is a bulk modulus of 69.9 GPa. Each 1% of volume changes a by 0.20%, b by 0.43% and c by 0.28%, and the angles too.", "The r²SCAN gap changes by +141 meV when squeezed and by −159 meV when stretched. Those make no single slope. The squeezed side alone gives a dE/d ln V of −7.03 eV and the stretched side −7.94, and neither counts as a result.", "The least direct gap changes by +156 meV when squeezed and by −171 meV when stretched, so its dE/d ln V is −8.18 eV and its dE/dP is 117.0 meV per GPa.", "Its elastic constants didn't settle whether the structure is mechanically stable, and these results are for it with its symmetry kept."]}, "run_times": {"this_property": ["r²SCAN relaxation in a fixed cell, 7 runs (16 atoms, 175 k-points): from 17 s (2 steps) to 44 s (6 steps) on 16 vCPUs (AMD EPYC), summing to 3.7 min.", "r²SCAN single point with band energies, 3 runs (16 atoms, 45 k-points, bands at 59 k-points): 9 to 10 s each on 16 vCPUs (AMD EPYC), summing to 28 s.", "Together these used 67 vCPU-minutes."]}}